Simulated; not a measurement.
{"formula": "Rh3PdPt4", "space_group": "I4/mmm", "property": "Bader charges", "method": {"name": "r²SCAN, with Bader's analysis of the density", "program": "our DFT code", "known_error": "In our tests on over 100 crystals, our DFT code's and VASP's mean charges of an element differed by 0.01 e in the median, and by about 0.3 e at most, in perchlorates, where our DFT code's match a calculation with all the electrons."}, "notes": ["A Bader charge is not an oxidation state: in a salt it's usually smaller, and in an alloy it also counts how the atoms share the space.", "Our own script averages the atoms' charges, and gives any maximum of the density on a bond between two like atoms of a non-metal or metalloid to those atoms.", "Electrons between the atoms, as in an electride, count as an atom's unless the density has a maximum there.", "The values leave out spin–orbit coupling.", "The remaining notes are on the crystal's structure and ground state.", "The magnetic orders were compared without spin–orbit coupling, which is strong on Rh, and can change which is lowest.", "r²SCAN can give a metal moments that are too large, or that the real one lacks, and can choose the wrong order."], "structure": {"cell": {"a": 3.882, "c": 15.636}, "sites": [["Rh", "2a", 0, 0, 0], ["Rh", "4e", 0, 0, 0.2502], ["Pd", "2b", 0, 0, 0.5], ["Pt", "8g", 0, 0.5, 0.1263]], "relaxed_in": "r²SCAN", "starting_structure": "a calculated one from the Alexandria database"}, "values": {"mean_charges_e": {"Rh": 0.22, "Pd": 0.09, "Pt": -0.19}, "mean_basin_volumes_Å3": {"Rh": 13.6, "Pd": 13.7, "Pt": 15.8}}, "ground_state": {"method": "r²SCAN", "program": "our DFT code", "energy_above_hull_meV_per_atom": 15, "magnetic_order": "ferromagnetic"}, "run_times": {"this_property": ["Our DFT code, r²SCAN single point with Bader charges (8 atoms, 784 k-points, spin-polarised): 72 s on 4 vCPUs (AMD EPYC)."]}}